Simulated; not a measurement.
{"formula": "Rb3Ca2MgCl9", "space_group": "P-3m1", "property": "electric field gradients and quadrupole couplings", "method": {"name": "r²SCAN+rVV10", "program": "dft", "known_error": "In our tests on 74 crystals, 83 quadrupole couplings of various elements lay typically 10% from the measured ones, and within 25% four times in five, though small ones can be far off."}, "notes": ["The gradients are for atoms at rest. Vzz is the tensor's principal value of largest size. A coupling is the size of eQVzz/h, for the isotope's tabulated quadrupole moment Q (Stone, IAEA, INDC(NDS)-0833, 2021). A site's number counts its element's sites in the structure's order.", "The remaining notes are on the crystal's structure and ground state.", "The gap of a halide in r²SCAN+rVV10 is typically 25 to 35% too narrow, by our tests."], "values": {"sites": {"Rb1": {"Vzz_1e21_V_per_m2": -0.134, "asymmetry": 0.0, "isotope": "87Rb", "quadrupole_coupling_size_MHz": 0.433, "highest_NQR_line_MHz": 0.216}, "Rb2": {"Vzz_1e21_V_per_m2": 0.106, "asymmetry": 0.0, "isotope": "87Rb", "quadrupole_coupling_size_MHz": 0.342, "highest_NQR_line_MHz": 0.171}, "Ca": {"Vzz_1e21_V_per_m2": -0.086, "asymmetry": 0.0, "isotope": "43Ca", "quadrupole_coupling_size_MHz": 0.085, "highest_NQR_line_MHz": 0.018}, "Mg": {"Vzz_1e21_V_per_m2": 0.041, "asymmetry": 0.0, "isotope": "25Mg", "quadrupole_coupling_size_MHz": 0.199, "highest_NQR_line_MHz": 0.06}, "Cl1": {"Vzz_1e21_V_per_m2": 2.71, "asymmetry": 0.05, "Vzz_axis": "towards a neighbouring Ca", "isotope": "35Cl", "quadrupole_coupling_size_MHz": 5.35, "highest_NQR_line_MHz": 2.68}, "Cl2": {"Vzz_1e21_V_per_m2": 5.16, "asymmetry": 0.0, "Vzz_axis": "along its bonds to Ca and Mg", "isotope": "35Cl", "quadrupole_coupling_size_MHz": 10.2, "highest_NQR_line_MHz": 5.1}}}, "structure": {"cell": {"a": 7.355, "c": 9.021}, "sites": [["Rb", "1a", 0, 0, 0], ["Rb", "2d", "1/3", "2/3", 0.3328], ["Ca", "2d", "1/3", "2/3", 0.8228], ["Mg", "1b", 0, 0, 0.5], ["Cl", "3e", 0.5, 0, 0], ["Cl", "6i", 0.1595, 0.8405, 0.6579]], "relaxed_in": "r²SCAN+rVV10", "starting_structure": "a calculated one from the Alexandria database"}, "ground_state": {"method": "r²SCAN+rVV10", "program": "dft", "energy_above_hull_meV_per_atom": 12, "magnetic_order": "none"}, "notes_on_the_results": {"notes": ["By Löwdin's projections, Cl1's p orbital along the axis of Vzz holds 1.82 electrons, and the two across it 1.90 each on average; Cl2's p orbital along the axis of Vzz holds 1.85 electrons, and the two across it 1.93 each on average. These counts move charge from anions to cations, so they compare only between sites with like neighbours, and to about 0.03 electron. In our tests an imbalance of under 0.2 electron followed the gradient poorly."]}, "run_times": {"this_property": ["r²SCAN+rVV10 single point with electric field gradients (15 atoms, 100 k-points): 39 s on 4 vCPUs (Intel Xeon).", "r²SCAN+rVV10 single point (15 atoms, 100 k-points): 29 s on 4 vCPUs (Intel Xeon).", "Together these used 4.5 vCPU-minutes."]}}